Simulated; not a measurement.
{"formula": "CuIn2AsTe2", "space_group": "I-4m2", "property": "effective masses", "method": {"name": "r²SCAN+rVV10 without spin–orbit coupling or phonons, as the bare bands' conductivity masses, averaged over each edge's carriers at 300 K", "program": "The DFT code and BoltzTraP2 26.3.1"}, "notes": ["A carrier's mass is the harmonic mean over directions.", "The distance to the next band is the least at one k-point, among the states within 0.1 eV of the edge.", "A density-of-states mass gives the effective density of states at 300 K, and can lie under the conductivity mass where a band isn't parabolic.", "Spin–orbit coupling on its heavy atoms can change the masses markedly.", "Spin–orbit coupling splits a degenerate valence top, and can make the holes' density-of-states mass lighter.", "The remaining notes are on the crystal's structure and ground state.", "r²SCAN+rVV10 puts Cu's and Ag's filled d levels too high, so such a compound's gap is typically 0.6 to 1.1 eV too narrow, and can close.", "With spin–orbit coupling a gap in r²SCAN+rVV10 is usually too narrow, so it needn't be nearer the real one than the gap without."], "caution": "Some of these results are doubtful; see the notes after them.", "values": {"electron_mass_mₑ": 0.034, "electron_masses_by_direction_mₑ": {"in the ab plane": 0.033, "along c": 0.037}, "electron_density_of_states_mass_mₑ": 0.027, "effective_density_of_conduction_states_at_300_K_per_cm3": 1.1e+17, "conduction_bottom_at": "Γ", "distance_to_the_next_conduction_band_eV": 1.33, "hole_mass_mₑ": 0.47, "hole_masses_by_direction_mₑ": {"in the ab plane": 0.43, "along c": 0.55}, "hole_density_of_states_mass_mₑ": 1.1, "effective_density_of_valence_states_at_300_K_per_cm3": 2.7e+19, "valence_top_at": "Γ", "distance_to_the_next_valence_band_eV": 0.0}, "structure": {"cell": {"a": 4.356, "c": 18.505}, "sites": [["Cu", "2a", 0, 0, 0], ["In", "4e", 0, 0, 0.3309], ["As", "2c", 0, 0.5, 0.25], ["Te", "4f", 0, 0.5, 0.5735]], "relaxed_in": "r²SCAN+rVV10", "starting_structure": "a calculated one, made by putting other elements into a structure from the Materials Project or the Crystallography Open Database and relaxing it with the learned potential PET-OMat"}, "ground_state": {"method": "r²SCAN+rVV10", "program": "dft", "energy_above_hull_meV_per_atom": 2, "magnetic_order": "none"}, "notes_on_the_results": {"notes": ["Two bands meet at the valence top.", "The gap of these bands, 0.13 eV, is well under HSE06's with spin–orbit coupling, 0.42, so a light band's mass is probably too light."], "on_the_method": {"known_error": "These bands' gap is far from HSE06's, which our tests don't cover, and a light band's mass can then be off by a factor of two or more."}}, "run_times": {"this_property": ["r²SCAN+rVV10 single point with band energies, 2 runs (6 atoms, 147 k-points): 14 s (bands at 48 k-points) and 22 s (bands at 130 k-points) on 4 vCPUs (AMD EPYC).", "r²SCAN+rVV10 single point with band energies, 4 runs (6 atoms, 147 k-points): from 15 s (bands at 250 k-points) to 34 s (bands at 320 k-points) on 16 vCPUs, summing to 83 s.", "BoltzTraP2, band interpolation and Boltzmann transport (6 atoms, 4 bands, 649 irreducible k-points): 20 s on 4 vCPUs (Intel Xeon).", "Together these used 26 vCPU-minutes."]}}